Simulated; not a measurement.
{"formula": "AgVO3·H2O", "space_group": "Pnma", "property": "point defect", "of": {"defect": "Ag vacancy"}, "method": {"name": "HSE06 supercell at one k-point, with the atoms held where r²SCAN+rVV10 left them after a search in PBEsol, and corrected for its size", "program": "VASP 6.6.1, with our DFT code for the band gap and the permittivities, and pydefect 0.10.1 for the correction", "known_error": "This sort of defect wasn't checked systematically, but donors' levels deeper than 0.1 eV were 0.3 eV from measured ones on average, and anion vacancies' 0.5 eV; it binds localised holes less deeply than our study in r²SCAN, by up to 2 eV in the widest gaps."}, "notes": ["Only the nearest neighbours are listed, so longer bonds may be left out.", "In such a compound of V, HSE06's gap may be too wide as well as too narrow, and the levels' depths err with it.", "The remaining notes are on the crystal's structure and ground state.", "r²SCAN+rVV10 puts Cu's and Ag's filled d levels too high, so such a compound's gap is typically 0.8 to 1.5 eV too narrow, and can close."], "caution": "Some of these results are doubtful; see the notes after them.", "structure": {"cell": {"a": 6.565, "b": 3.69, "c": 15.382}, "sites": [["Ag", "4c", 0.0861, 0.25, 0.0941], ["V", "4c", 0.3804, 0.25, 0.9387], ["O", "4c", 0.0842, 0.25, 0.4685], ["O", "4c", 0.1243, 0.25, 0.9453], ["O", "4c", 0.1995, 0.25, 0.2282], ["O", "4c", 0.4513, 0.25, 0.8372], ["H", "8d", 0.1427, 0.0449, 0.2608]], "relaxed_in": "r²SCAN+rVV10", "starting_structure": "a measured one from the Crystallography Open Database"}, "values": {"host_band_gap_eV": 3.33, "stable_charges": [0, -1], "further_charges_may_be_stable": true, "transition_levels": [{"charges": "0/-1", "above_valence_band_eV": null, "below_conduction_band_eV": null}]}, "ground_state": {"method": "r²SCAN+rVV10", "program": "our DFT code", "energy_above_hull_meV_per_atom": 57, "magnetic_order": "none"}, "notes_on_the_results": {"notes": ["Charges from +1 to −1 were calculated, in a supercell of 128 atoms whose images lie 9.9 Å apart. There, at one mean-value k-point, away from Γ, VASP relaxed eight defect structures with PBEsol, and then, with r²SCAN+rVV10, the best at each charge that the defect held. A relaxation stops, often at its first step in the second functional, once it is predicted to gain under 4 meV more in the first or 8 meV in the second, and that gain is counted. One that runs out of steps may have up to 50 meV left. The size correction (after Kumagai and Oba) uses a static permittivity taken as 6.3 to 14.6 by axis. In our DFT code's perturbation theory with r²SCAN a polar vibration is too near zero in frequency to fix the permittivity, and that vibration is taken as real and very soft.", "VASP then ran HSE06 on two of the defect's structures and on the perfect cell, with the atoms held. Those are the states that were stable in r²SCAN or might become so, and the hybrid hasn't tested any other charge. The valence-band top is the perfect cell's highest level, moved by r²SCAN's step from its k-point to the true top, and the gap of 3.3 eV is HSE06's by our DFT code.", "As the Fermi level rises through the gap, the defect's charge goes from 0 to −1. (0/−1) isn't settled: at a charge of 0, the study in r²SCAN, with self-interaction taken out, traps its hole, and the hybrid binds it less than that study does, and by under 0.6 eV if at all, on a structure from that study. It isn't known whether the defect can turn positive.", "Counting from the valence-band top, the study from r²SCAN+rVV10's energies, in the same gap, has (0/−1) at 0.99 eV. That study's energy at a charge of 0 isn't plain r²SCAN's, whose self-interaction tends to spread a carrier. The trapped hole's energy is taken from its orbital, as calculated in the same structure without that carrier.", "At a charge of −1, one O atom nearby moves 1.0 Å away from the site, and then has 2 H at 0.97 Å.", "With self-interaction taken out, the study in r²SCAN traps a hole 0.99 eV from the valence-band top, at a charge of 0. Methods can differ by half an eV or more on such a carrier, even on one structure.", "These further numbers aren't settled. A state at a charge of 0 isn't counted, since a carrier is bound less than in r²SCAN with its self-interaction taken out. If it is counted, then by HSE06's own states, at 0 and −1, (0/−1) lies 0.58 eV above the valence-band top.", "No starting structure put a second hole into the first one's distortion, so a state with two may lie lower than any here, which would deepen its level or add one.", "The remaining notes are on the crystal's structure and ground state.", "The crystal's relaxation moved far from the starting structure.", "Its volume ends 9% smaller and its cell's a ends 8% shorter than in the measured structure from which it began. The calculation leaves out thermal and zero-point expansion."]}, "run_times": {"this_property": ["Our DFT code, r²SCAN single point (32 atoms, 24 k-points): 12 s on 4 vCPUs (AMD EPYC).", "Our DFT code, r²SCAN single point (32 atoms, 108 k-points): 17 s on 16 vCPUs (AMD EPYC).", "Our DFT code, r²SCAN single point with band energies, 3 runs (32 atoms, 24 k-points): from 10 s (bands at 25 k-points) to 14 s (bands at 36 k-points) on 16 vCPUs (AMD EPYC), summing to 38 s.", "Our DFT code, HSE06 single point with band energies (32 atoms, 24 k-points, bands at 3 k-points): 2.7 min on 16 vCPUs (AMD EPYC).", "Our DFT code, r²SCAN single point with band energies (32 atoms, 64 k-points, bands at 4 k-points): 9 s on 16 vCPUs (AMD EPYC).", "Our DFT code, r²SCAN DFPT Γ-point phonons, permittivity and Born charges with their ground state (32 atoms, 40 k-points, further k-points of its own for the field's response): 76 s on 16 vCPUs (AMD EPYC).", "pydefect, finite-size charge corrections, 14 runs: 2 to 13 s each on 4 vCPUs (AMD EPYC), summing to 66 s.", "Its runs, timed or not, include those on the perfect crystal, and the semilocal search for the defect's structures."]}}